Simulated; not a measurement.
{"material": "amorphous Si₄₀B₃₃Al₂₇ oxide", "family": "silicate glasses and oxynitrides", "design": {"base": "Si", "second": "Al", "second_percent": 27, "third": "B", "third_percent": 33, "fourth": null, "fourth_percent": 0, "nitrogen": 0}, "nominal_atomic_percent": {"Al": 10.0, "B": 12.22, "O": 62.96, "Si": 14.81}, "method": "The learned potential PET-MAD-S 1.6 cooled 6 melts of about 99 atoms (starting temperature 4200 to 4500 K) at 120 K/ps, with its pressure corrected to DFT's, to 45% of their starting temperature, and then to 300 K in a few ps. r²SCAN+rVV10 then relaxed each glass's atoms and volume at 0 K. Springs kept the hot anions from pairing. So fast a quench leaves more disorder than a real glass has, and the composition may really crystallise or unmix. VASP then calculated the cells in r²SCAN+rVV10 at one k-point, without spin. A cell counts as relaxed if no force is over 0.15 eV/Å. A learned potential proposes how the ions follow a strain or a field, and directions in which it slides are pinned. That can leave one cell's modulus a fifth too high. The moduli are Voigt's averages, an upper bound. Neighbours are counted within 1.32 times the cation's usual distance to its three nearest anions, and their means are over the cations. The mean bond length averages each kind of bond's median. The formation energy is from the elements' crystals and molecules, whose runs had their own cutoff and k-meshes, with no correction. The electrons' responses are plain r²SCAN's. The spectrum is of independent electrons on a finer mesh, with the empty bands raised by HSE06's shift. Tauc's line is fitted where α is 30,000 to 200,000 per cm, and no gap is given where it ends well below the cells' lowest transitions. The index is at 633 nm, from ε∞ in a finite field, with that spectrum's dispersion.", "check_against_measurements": {"summary": "Against measurements on dense films and bulk glasses of oxides and oxynitrides, this method's mean error, and its root-mean-square error in a change, were: density 1% low and 5% (45 cases); Young's modulus 18% low and 21% (29 cases); index 1% high and 3% (34 cases); dielectric constant κ 3% low and 37% (76 cases); Tauc gap 13% low and 23% (31 cases, and 1 with no value). Over amorphous materials of all sorts, they were 1% high and 2% for 50 bond lengths, and 1% high and 13% for 53 coordination numbers. No formation energy or thermal conductivity was compared.", "properties": {"density": {"bar": "met", "least_change_taken_as_resolved": "12%"}, "Young's modulus": {"bar": "missed, with an error in a change of 21% (23% among films), against a bar of 11% and 64% for predicting no change", "least_change_taken_as_resolved": "26%"}, "refractive index": {"bar": "missed, with an error in a change of 4.1% among films, against a bar of 3.5% and 19% for predicting no change", "least_change_taken_as_resolved": "7%"}, "dielectric constant κ": {"bar": "missed, with an error in a change of 37% (45% among films), against a bar of 15% and 90% for predicting no change", "least_change_taken_as_resolved": "57%"}, "Tauc gap": {"bar": "missed, with an error in a change of 23%, against a bar of 9% and 39% for predicting no change", "least_change_taken_as_resolved": "26%"}, "mean bond length": {"bar": "missed, with an error in a change of 2.7% among films, against a bar of 2% and 22% for predicting no change", "least_change_taken_as_resolved": "4%"}, "mean coordination number": {"bar": "missed, with an error in a change of 13% (15% among films), against a bar of 10% and 69% for predicting no change", "least_change_taken_as_resolved": "17%"}}}, "density_g_per_cm3": {"mean": 2.195, "standard_error": 0.037, "cells": 6}, "youngs_modulus_gpa": {"mean": 57.398, "standard_error": 2.401, "cells": 6}, "refractive_index": {"mean": 1.481, "standard_error": 0.012, "cells": 4}, "static_dielectric_constant": {"mean": 4.132, "standard_error": 0.111, "cells": 4}, "tauc_gap_ev": {"mean": 7.053, "standard_error": 0.065, "cells": 4}, "mean_coordination": {"mean": 3.727, "standard_error": 0.011, "cells": 6}, "mean_bond_length_angstrom": {"mean": 1.598, "standard_error": 0.002, "cells": 6}, "formation_energy_ev_per_atom": {"mean": -2.853, "standard_error": 0.007, "cells": 6}, "reuss_lower_bound_on_youngs_modulus_gpa": 52.131, "neighbours": {"Al": {"O": {"number": 4.167, "median_distance_angstrom": 1.764}}, "B": {"O": {"number": 3.028, "median_distance_angstrom": 1.37}}, "O": {"Al": {"number": 0.668, "median_distance_angstrom": 1.764}, "B": {"number": 0.583, "median_distance_angstrom": 1.37}, "Si": {"number": 0.941, "median_distance_angstrom": 1.62}}, "Si": {"O": {"number": 4.0, "median_distance_angstrom": 1.62}}}, "spectrum": {"note": "Near and below the gap it includes the defect states that so fast a quench leaves.", "photon_energy_ev": [6.1, 6.6, 7.1, 7.6, 8.1, 8.6, 9.1, 9.6, 10.1], "epsilon_2": [0.001, 0.004, 0.027, 0.084, 0.191, 0.388, 0.632, 0.957, 1.334]}, "notes_on_the_results": {"remarks": ["HSE06's highest filled and lowest empty levels at Γ, which may be a defect's, lie 6.47, 6.10, 6.42, 5.72 eV apart in the cells. It puts the six levels on each side of the gap 1.13 eV further apart, on average, than r²SCAN does.", "Tauc's line is fitted to the cells' mean r²SCAN spectrum of independent electrons, raised by that much, where α is 30,000 to 200,000 cm⁻¹. α first reaches 10,000 cm⁻¹ at 7.30 eV and 100,000 cm⁻¹ at 8.65 eV.", "The cells' own indices are 1.468, 1.500, 1.454, 1.502, and those cells' mean density is 2.168 g/cm³."]}, "run_times": ["melt and quench on the learned potential PET-MAD-S 1.6 (with VASP's single points, to correct its pressure), 5 runs (97 to 100 atoms): 4,024 to 6,864 s each on 4 vCPUs (AMD EPYC, Intel Xeon).", "r²SCAN+rVV10 relaxation in VASP, 6 runs (97 to 100 atoms): 251 to 641 s each on 16 vCPUs (AMD EPYC, Intel Xeon).", "r²SCAN response to a field in VASP, 4 runs (97 to 100 atoms): 545 to 1,425 s each on 16 vCPUs (AMD EPYC, Intel Xeon).", "r²SCAN response to a field in VASP (again, by damped steps, as the Born charges had missed their sum rule), 2 runs (100 atoms): 1,688 to 1,751 s each on 16 vCPUs (AMD EPYC).", "r²SCAN+rVV10 force constants in VASP, 4 runs (97 to 100 atoms): 462 to 687 s each on 16 vCPUs (AMD EPYC).", "r²SCAN+rVV10 elastic constants in VASP, 6 runs (97 to 100 atoms): 679 to 1,409 s each on 16 vCPUs (AMD EPYC, Intel Xeon).", "HSE06 levels in VASP, 4 runs (97 to 100 atoms): 97 to 196 s each on 16 vCPUs (AMD EPYC, Intel Xeon).", "r²SCAN optical spectrum in VASP, 4 runs (97 to 100 atoms): 419 to 1,190 s each on 16 vCPUs (AMD EPYC).", "melt and quench on the learned potential PET-MAD-S 1.6 (97 atoms): 5,557 s on 4 vCPUs (AMD EPYC)."]}